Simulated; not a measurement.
{"formula": "Sc3IrSi3", "space_group": "Pnma", "property": "orbital make-up of the electronic states", "method": {"name": "r²SCAN, with Löwdin's projections of the states", "program": "our DFT code", "known_error": "In our tests on 61 crystals, our DFT code and VASP agreed within 0.05 eV on a centre and 1 point on a share nine times in ten, but another choice of orbitals often changes a share by 10 to 60% of itself, and typically moves a centre by 0.1 eV, or by 0.3 for an early metal's d and 0.7 for a metal's p."}, "notes": ["Our DFT code projects the states on free atoms' orbitals, made orthogonal by Löwdin's method, and our own script averages over energy, so counts and shares are approximate.", "A shell's centre is the mean energy of the middle 80% of its filled states, over all its element's atoms, and its marks are the means around their 10% and 90% points. Its count includes its share of the bonds, so a formally empty shell has one too.", "Energies are from the Fermi level, and states are counted down to −12 eV, or −17 for Sc 3d and Si 3p. A shell may have gaps between its marks, so its centre is a mean and needn't be a level. Weight in a distant band can pull a mark far out, and the centre too.", "Densities of states are of both spins, and are converged to about 5%, except beside narrow peaks and in dips. Those at the Fermi level are averaged over about 0.1 eV, so beside a steep edge they take in its tail.", "The rest of the states lies in shells that aren't named, such as most elements' outer s, or in no orbital, as between the atoms. Most metals' empty p shells aren't projected on, so their neighbours' counts and shares take in part of that weight.", "The d shell of Sc is wide enough to take in part of the neighbours' states, so its weight in the filled states and at the Fermi level can be too high.", "These states are calculated without spin–orbit coupling, which would split Ir 5d."], "values": {"filled_shells": {"Sc 3d": {"electrons_per_atom": 1.9, "centre_eV": -2.13, "lower_mark_eV": -6.3, "upper_mark_eV": -0.4}, "Ir 5d": {"electrons_per_atom": 8.1, "centre_eV": -3.49, "lower_mark_eV": -5.4, "upper_mark_eV": -1.4}, "Si 3p": {"electrons_per_atom": 3.1, "centre_eV": -3.56, "lower_mark_eV": -6.8, "upper_mark_eV": -1.2}}, "states_at_the_fermi_level_per_eV_per_atom": 0.48, "mean_states_per_eV_per_atom_in_ranges_from_the_fermi_level": {"−1.5 to 0 eV": 0.49, "−0.3 to 0 eV": 0.28, "0 to 0.3 eV": 0.61, "0 to 1.5 eV": 0.5}, "shares_at_the_fermi_level_percent": {"Sc 3d": 63, "Si 3p": 14, "Ir 5d": 13, "the rest": 10}, "states_at_the_fermi_level_per_eV_per_atom_of_its_element": {"Sc 3d": 0.71, "Ir 5d": 0.43, "Si 3p": 0.15}}, "structure": {"cell": {"a": 11.626, "b": 4.036, "c": 10.161}, "sites": [["Sc", "4c", 0.02, 0.25, 0.1223], ["Sc", "4c", 0.1023, 0.25, 0.419], ["Sc", "4c", 0.2996, 0.25, 0.158], ["Ir", "4c", 0.177, 0.25, 0.8887], ["Si", "4c", 0.0453, 0.25, 0.6936], ["Si", "4c", 0.3217, 0.25, 0.5125], ["Si", "4c", 0.3417, 0.25, 0.7487]], "relaxed_in": "r²SCAN", "starting_structure": "a calculated one from the Materials Project"}, "ground_state": {"method": "r²SCAN", "program": "our DFT code", "energy_above_hull_meV_per_atom": 0, "magnetic_order": "none"}, "notes_on_the_results": {"notes": ["Within 1.5 eV of the Fermi level the density of states, per eV and atom and averaged over about 0.1 eV, is highest (0.67) at −1.45 eV. Within 1.5 eV of the Fermi level it is lowest (0.24) at −0.20 eV."]}, "run_times": {"this_property": ["Our DFT code, r²SCAN single point with density of states (28 atoms, 108 k-points, 672-point k-mesh for the density of states): 86 s on 16 vCPUs (AMD EPYC)."]}}